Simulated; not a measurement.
{"formula": "NbB3", "space_group": "C2/c", "property": "relaxed structure and formation energy", "method": {"name": "r²SCAN", "program": "dft", "known_error": "On alloys and other crystals with few anions or none in our tests, it missed measured formation enthalpies by 0.05 eV per atom and volumes by 1.5% on average. Its competing phases and elements may have used one too. Put on one zero, their energies agreed within 0.13 meV per atom in nine of ten, but about one magnetic run in fifty ended in another state."}, "notes": ["A learned potential took the relaxation's first steps, and DFT finished it. No distortion of lower symmetry was looked for, except any that an order of spins or orbitals brings, so the crystal may be unstable against one.", "The hull is built from a list of measured and predicted phases of these elements, in the same method. Most of those were relaxed by a learned potential and then loosely by DFT, which in a few left the potential's cell as it was.", "In our tests the cohesive energies of 22 transition metals missed by 0.4 eV per atom on average, and a compound carries its elements' errors in proportion.", "The states at the Fermi level are averaged over about 0.1 eV.", "A label such as B1 counts that element's sites, in the structure's order.", "The formation energy is relative to bcc Nb and α-rhombohedral B.", "Our list of phases has no other structure of this formula, so none was compared."], "structure": {"cell": {"a": 5.347, "b": 3.078, "c": 16.842, "beta": 93.4}, "sites": [["Nb", "8f", 0.0179, 0.0437, 0.3485], ["B", "8f", 0.1174, 0.4568, 0.55], ["B", "8f", 0.1671, 0.4566, 0.75], ["B", "8f", 0.21, 0.4397, 0.9502]], "relaxed_in": "r²SCAN", "before_relaxation": {"source": "a calculated one from the Open Quantum Materials Database", "space_group": "C2/c", "cell": {"a": 5.358, "b": 3.084, "c": 16.909, "beta": 93.36}, "sites": [["Nb", "8f", 0.0182, 0.0425, 0.3489], ["B", "8f", 0.1167, 0.4582, 0.5496], ["B", "8f", 0.167, 0.4575, 0.7499], ["B", "8f", 0.2104, 0.4416, 0.9505]]}}, "values": {"formation_energy_eV_per_atom": -0.516, "energy_above_hull_meV_per_atom": 94, "cohesive_energy_eV_per_atom": 6.77, "band_gap_eV": 0.0, "states_at_fermi_level_per_eV_per_atom": 0.21, "unenhanced_sommerfeld_coefficient_mJ_per_K2_per_mol_of_atoms": 0.51, "density_g_per_cm3": 6.02, "volume_Å3_per_atom": 8.65, "magnetic_order": "none", "dimensions_of_bonding": 3, "is_polar": false, "nearest_neighbours_Å": {"B–B": 1.75, "Nb–B": 2.43}, "neighbours": {"Nb": "12 B at 2.43 to 2.52 Å and 7 Nb (6 at 3.08 and 1 at 3.31 Å)", "B1": "5 B at 1.75 to 2.06 Å and 3 Nb (2 at 2.44 and 1 at 2.52 Å)", "B2": "3 B (2 at 1.78 and 1 at 1.79 Å) and 6 Nb at 2.43 Å", "B3": "5 B (4 at 1.75 to 1.84 and 1 at 2.07 Å) and 3 Nb (2 at 2.45 and 1 at 2.51 Å)"}, "lowest_mixture_of_other_formulas": [{"formula": "Nb5B12", "space_group": "R-3m", "share_of_atoms": 0.85, "formation_energy_eV_per_atom": -0.719, "structure_is_from": "our own calculations"}, {"formula": "B", "share_of_atoms": 0.15}], "energy_above_that_mixture_meV_per_atom": 94}, "notes_on_the_results": {"notes": ["The relaxed crystal is itself among the listed phases, one from OQMD.", "No moments survive from a start with parallel spins.", "Its electrons could fill whole bands, but these overlap the next by at least 1.68 eV."]}, "run_times": {"relaxation_and_ground_state": ["The learned potential PET-MAD, first guess at the structure, which DFT may not use (16 atoms): 11 s on 4 vCPUs (Intel Xeon).", "r²SCAN single point, 4 runs (16 atoms): from 8 s (60 k-points, spin-polarised) to 28 s (288 k-points, spin-polarised, light settings) on 4 vCPUs, summing to 62 s.", "r²SCAN relaxation (16 atoms, 288 k-points, 6 steps): 7 s on 16 vCPUs (AMD EPYC).", "r²SCAN relaxation (16 atoms, 729 k-points, 6 steps): 4 s on one H100 GPU.", "r²SCAN single point with band energies (16 atoms, 392 k-points, bands at 400 k-points): 9 s on 16 vCPUs (AMD EPYC).", "Together these used 9.1 vCPU-minutes and 4 s of an H100."]}}